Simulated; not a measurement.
{"title": "The residual resistivity of Ru (hcp) with Rh on sites of Ru, 25.0 for each 100 of all its sites", "composition, at.%": {"Ru": 75.0, "Rh": 25.0}, "the perfect crystal": "Ru (hcp), P6_3/mmc (194)", "series": ["The residual resistivity of Ru (hcp) with Rh on sites of Ru", "The residual resistivity of Ru (hcp) with defects, about 25 for each 100 of all the crystal's sites", "The residual resistivity of metals with Rh on sites of the host, about 25 for each 100 of all the crystal's sites"], "method": "The Kubo–Greenwood formula, summed by our own script on the levels and velocities of plane-wave PAW DFT in VASP 6.6.1, in r²SCAN, PBEsol and LDA, all on structures that PBEsol relaxed at 400 eV on 2×2×2 k-points. Each method has one self-consistent run on each cell, on 8 other inequivalent k-points, at 400 eV, with a Gaussian smearing of 0.1 eV and the PBE PAW datasets Ru and Rh. The runs have no spin, and no moments were tried. A periodic cell conducts perfectly by itself, so each one's conductivity, as a mean over directions, was summed with an added scattering rate η of 0.1 to 0.5 eV (a Lorentzian's half width), and fitted to 1/(ρ + aη) + cη. The result is the cells' mean ρ, and the extrapolation is our own. The atoms are at rest, so it leaves out phonons, as well as grain boundaries, surfaces, spin–orbit coupling and localisation beyond the cell.", "structures found by": "Three supercells of different shapes each had 192 Ru sites. In each, 48 random Ru atoms were replaced by Rh. Each cell was shaken and relaxed on the learned potential PET-MAD, and PBEsol then relaxed its atoms and its cell. The disorder is frozen in, and wasn't annealed. We didn't calculate whether the crystal would hold so much, or would hold it in this form, so a real film may instead have other defects, clusters or a second phase.", "our tests": "We compared about 680 of our results with about 3 defects for each 100 sites, in PBEsol, with the dilute limit by another method and program, which they needn't match exactly. In hosts with ample carriers, about 530 defects with no spin gave a median of 0.99 times that limit, with four fifths between 0.78 and 1.22 times, and all between 0.3 and 2.5. Another 70 weak scatterers, whose limit is under 5 µΩ·cm, gave 0.8 to 2.3 times, and 34 that were run with spin 0.2 to 1.9. In semimetals and other hosts with few carriers, 46 gave 0.1 to 3.3 times. That leaves out the cases that we call unresolved and ten whose guests lay in another place, and no larger amount was compared. The functionals share these errors, so their spread is no bound on them.", "lab check": "This method narrowly passed its lab check on crystals. r²SCAN (or PBEsol, for three with moments) was off by a factor of 1.32 on average, where our limit for passing is 1.35, against the measured residual resistivities of 21 crystals with 2 to 26% of vacancies or solutes. It gave 0.6 to 1.3 times the measured value, but 3.5 times for one nitride whose perfect crystal is unstable. It put in the right order all ten pairs that differ only in amount, and whose measured values differ by over 20%. None had interstitials or exchanged atoms, and none was of NiAl, TiN, Ru, Mo, Rh or Ir.", "results": {"r²SCAN": {"the residual resistivity, in µΩ·cm": 10.1, "the same from each cell alone, µΩ·cm": [9.4, 10.6, 10.2], "the same from η of 0.2 to 0.6 eV, µΩ·cm": 11.6, "the same for the perfect crystal, which should give zero, µΩ·cm": 0.3, "states at the Fermi level, per eV and atom": 0.79, "the perfect crystal's states there": 0.83}, "PBEsol": {"the residual resistivity, in µΩ·cm": 10.5, "the same from each cell alone, µΩ·cm": [11.1, 10.3, 10.1], "the same from η of 0.2 to 0.6 eV, µΩ·cm": 12.1, "the same for the perfect crystal, which should give zero, µΩ·cm": 0.3, "states at the Fermi level, per eV and atom": 0.81, "the perfect crystal's states there": 0.85}, "LDA": {"the residual resistivity, in µΩ·cm": 10.1, "the same from each cell alone, µΩ·cm": [10.3, 10.2, 9.9], "the same from η of 0.2 to 0.6 eV, µΩ·cm": 11.7, "the same for the perfect crystal, which should give zero, µΩ·cm": 0.3, "states at the Fermi level, per eV and atom": 0.81, "the perfect crystal's states there": 0.86}}, "the methods' range, as % of their mean": 4, "the resistivity over the number of defects for each 100 of all the sites, µΩ·cm": {"r²SCAN": 0.4, "PBEsol": 0.42, "LDA": 0.4}, "each element's rough share of the states at the Fermi level within the atoms' spheres, in r²SCAN, %": {"Ru": 74, "Rh": 26}, "the relaxed cells, in PBEsol": {"density, g/cm³": 12.7, "the perfect crystal's density, g/cm³": 12.7, "swelling over the perfect crystal with as many sites, % by volume (unsure by 0.5 points or more)": 0.3, "the largest principal strain of any cell against the perfect crystal, at equal volumes, % (unsure by up to 2 points)": 0.2, "rms move of the atoms from their sites, Å": 0.02, "shortest and typical distance from an atom of the first element to the nearest of the second, Å": {"Rh–Rh": [2.62, 2.64], "Rh–Ru": [2.6, 2.62], "Ru–Ru": [2.58, 2.61]}}, "the first cell": {"vectors, Å": [[5.372, -9.308, -8.492], [10.746, 0.001, 8.492], [-5.372, -9.306, 8.489]], "atoms, Å": [["Ru", 1.34, -14.73, 1.06], ["Ru", 2.7, -15.51, 3.19], ["Ru", 0.01, -12.4, 1.05], ["Ru", 1.34, -13.17, 3.16], ["Ru", 0.01, -12.4, 5.32], ["Ru", 1.33, -13.19, 7.44], ["Ru", -1.34, -10.07, 5.31], ["Ru", -0.01, -10.85, 7.43], ["Ru", -2.69, -7.76, 5.31], ["Ru", -1.35, -8.53, 7.42], ["Ru", 2.68, -17.05, 1.08], ["Ru", 4.02, -17.83, 3.19], ["Ru", 4.03, -14.74, 5.29], ["Ru", 5.37, -15.52, 7.42], ["Ru", 2.68, -12.42, 1.06], ["Ru", 4.02, -13.18, 3.16], ["Ru", 1.34, -10.07, 1.06], ["Ru", 2.68, -10.85, 3.17], ["Ru", 1.34, -10.07, 5.29], ["Ru", 1.33, -10.09, 9.53], ["Ru", 0.01, -7.76, 1.06], ["Ru", 1.35, -8.53, 3.16], ["Ru", -0.01, -7.77, 5.32], ["Ru", 1.34, -8.53, 7.42], ["Ru", 1.33, -8.53, 11.7], ["Ru", -1.35, -5.43, 5.32], ["Ru", 0.0, -6.21, 7.42], ["Ru", 4.02, -14.74, 1.05], ["Ru", 5.36, -15.52, 3.21], ["Ru", 2.68, -12.41, -3.17], ["Ru", 4.02, -13.19, -1.06], ["Ru", 6.71, -14.74, 5.32], ["Ru", 8.07, -15.54, 7.43], ["Ru", 5.37, -12.4, 1.03], ["Ru", 5.37, -12.4, 5.3], ["Ru", 5.36, -12.4, 9.54], ["Ru", 5.37, -10.85, -1.04], ["Ru", 4.03, -10.08, 1.05], ["Ru", 4.03, -10.08, 5.3], ["Ru", 5.37, -10.85, 7.44], ["Ru", 4.05, -10.07, 9.54], ["Ru", 2.67, -7.76, -3.2], ["Ru", 4.02, -8.54, -1.04], ["Ru", 2.69, -7.75, 1.07], ["Ru", 4.02, -8.53, 3.17], ["Ru", 4.04, -8.53, 7.42], ["Ru", 4.04, -8.53, 11.69], ["Ru", 8.07, -17.08, 5.3], ["Ru", 9.41, -17.82, 7.44], ["Ru", 1.34, -5.43, 1.09], ["Ru", 2.69, -6.2, 3.15], ["Ru", 2.69, -6.2, 7.44], ["Ru", 0.0, -3.1, 1.09], ["Ru", 1.34, -3.87, 3.17], ["Ru", 5.37, -12.41, -3.17], ["Ru", 6.72, -13.18, -1.07], ["Ru", 9.41, -14.75, 9.56], ["Ru", 0.0, -15.52, 3.16], ["Ru", 8.06, -12.41, 5.27], ["Ru", 8.06, -12.39, 9.56], ["Ru", 6.71, -10.09, 1.04], ["Ru", 8.08, -10.86, 3.16], ["Ru", 6.72, -10.07, 9.57], ["Ru", 8.06, -10.85, 11.67], ["Ru", 6.73, -10.07, 13.79], ["Ru", -2.66, -10.85, 7.43], ["Ru", 6.73, -8.53, -1.05], ["Ru", 5.36, -7.76, 1.05], ["Ru", 5.38, -7.75, 5.3], ["Ru", 5.37, -7.76, 9.57], ["Ru", 6.72, -8.52, 11.68], ["Ru", 5.38, -7.77, 13.79], ["Ru", 5.39, -6.19, -1.03], ["Ru", 4.02, -5.42, 1.06], ["Ru", 5.37, -6.19, 3.17], ["Ru", 5.36, -6.21, 7.43], ["Ru", 4.04, -5.42, 9.54], ["Ru", 5.38, -6.21, 11.68], ["Ru", 10.74, -15.51, 7.44], ["Ru", 4.05, -3.86, -1.04], ["Ru", 2.7, -3.09, 1.08], ["Ru", 4.03, -3.89, 3.17], ["Ru", 2.7, -3.08, 5.3], ["Ru", 4.04, -3.87, 7.44], ["Ru", 8.06, -12.41, 1.04], ["Ru", 9.42, -13.17, 3.17], ["Ru", 2.69, -1.55, 3.19], ["Ru", 8.07, -10.86, -1.04], ["Ru", 0.01, -17.05, 1.07], ["Ru", 6.71, -8.53, -5.31], ["Ru", 10.75, -12.4, 5.29], ["Ru", 1.34, -13.17, -1.06], ["Ru", 9.42, -10.09, 1.06], ["Ru", 10.74, -10.86, 3.18], ["Ru", 9.41, -10.09, 5.28], ["Ru", 10.76, -10.84, 7.43], ["Ru", 9.4, -10.08, 9.56], ["Ru", 0.01, -10.85, 3.18], ["Ru", 8.06, -7.75, -3.19], ["Ru", 9.39, -8.53, -1.07], ["Ru", 9.42, -8.54, 3.2], ["Ru", 8.06, -7.75, 5.28], ["Ru", 8.05, -7.77, 9.57], ["Ru", 1.34, -14.73, 5.3], ["Ru", 8.06, -6.21, -1.08], ["Ru", 6.73, -5.42, 1.06], ["Ru", 8.06, -6.2, 3.19], ["Ru", 6.71, -5.44, 5.3], ["Ru", 8.05, -6.21, 11.7], ["Ru", 12.1, -14.73, 5.31], ["Ru", 2.69, -15.51, -1.06], ["Ru", 5.38, -3.1, 1.06], ["Ru", 6.71, -3.89, 3.17], ["Ru", 5.37, -3.11, 5.31], ["Ru", 6.71, -3.88, 7.43], ["Ru", 10.74, -12.4, 1.06], ["Ru", 12.08, -13.19, 3.2], ["Ru", -1.34, -10.08, 9.54], ["Ru", 9.4, -10.09, -3.17], ["Ru", 10.75, -10.87, -1.07], ["Ru", 12.08, -10.08, 5.3], ["Ru", 2.67, -10.86, -1.04], ["Ru", 10.74, -7.76, 1.07], ["Ru", 12.09, -8.53, 3.19], ["Ru", 10.76, -7.75, 5.29], ["Ru", 1.34, -8.54, -1.06], ["Ru", 9.4, -5.43, 1.05], ["Ru", 10.74, -6.22, 3.19], ["Ru", 9.4, -5.45, 5.3], ["Ru", 10.75, -6.21, 7.41], ["Ru", 0.02, -6.21, 3.19], ["Ru", 2.68, -12.41, 9.55], ["Ru", 8.05, -3.09, 9.57], ["Ru", 6.7, -0.76, 5.31], ["Ru", 12.09, -10.09, 1.1], ["Ru", 13.42, -10.86, 3.18], ["Ru", 5.36, -17.06, 5.29], ["Ru", 13.43, -7.77, 1.07], ["Ru", 4.03, -8.53, -5.33], ["Ru", 13.44, -6.22, 3.19], ["Ru", 12.08, -5.45, 5.29], ["Ru", 4.03, -10.06, 13.81], ["Ru", 14.76, -10.08, 1.09], ["Ru", 5.38, -10.86, -5.32], ["Rh", 2.68, -12.41, 5.29], ["Rh", 4.03, -13.19, 7.43], ["Rh", 2.69, -10.84, 7.44], ["Rh", 2.69, -10.84, 11.66], ["Rh", -0.01, -7.76, 9.55], ["Rh", 6.71, -13.18, 3.19], ["Rh", 6.72, -13.18, 7.42], ["Rh", 6.72, -13.19, 11.66], ["Rh", 4.02, -10.1, -3.19], ["Rh", 5.36, -10.86, 3.17], ["Rh", 5.37, -10.84, 11.67], ["Rh", 2.69, -7.76, 5.31], ["Rh", 2.7, -7.77, 9.54], ["Rh", 1.34, -5.41, 5.31], ["Rh", 6.72, -14.72, 1.04], ["Rh", 8.05, -15.53, 3.19], ["Rh", 9.4, -13.2, 7.44], ["Rh", -1.34, -13.18, 3.15], ["Rh", 6.72, -10.08, 5.3], ["Rh", 8.06, -10.86, 7.44], ["Rh", 5.37, -7.74, -3.18], ["Rh", 6.72, -8.52, 3.17], ["Rh", 6.71, -8.53, 7.44], ["Rh", -4.04, -8.52, 7.42], ["Rh", 4.04, -5.43, -3.18], ["Rh", 4.04, -5.42, 5.31], ["Rh", 9.4, -14.73, 5.3], ["Rh", -2.68, -12.41, 5.32], ["Rh", 1.35, -0.78, 1.08], ["Rh", 6.73, -10.09, -3.18], ["Rh", 8.06, -7.75, 1.05], ["Rh", 9.42, -8.53, 7.43], ["Rh", -1.34, -8.53, 3.18], ["Rh", 8.06, -6.2, 7.41], ["Rh", 6.7, -5.43, 9.56], ["Rh", 5.37, -1.54, 3.18], ["Rh", 9.42, -5.44, 9.57], ["Rh", 9.39, -3.9, 3.16], ["Rh", 8.05, -3.11, 5.3], ["Rh", 9.4, -3.89, 7.45], ["Rh", -1.34, -3.87, 3.2], ["Rh", 8.05, -1.55, 7.44], ["Rh", 12.09, -8.52, -1.06], ["Rh", 6.72, -14.74, 9.55], ["Rh", 2.68, -6.21, -1.05], ["Rh", 10.74, -3.1, 5.3], ["Rh", 1.35, -3.89, -1.03], ["Rh", 10.75, -1.55, 7.44]]}, "run_times": ["relaxations with the learned potential PET-MAD, and not DFT, 4 runs (192 atoms): 29 to 36 s each on 4 vCPUs (AMD EPYC).", "PBEsol relaxation, in VASP, 4 runs (192 atoms): 1,174 to 1,738 s each on 32 vCPUs (AMD EPYC, Intel Xeon).", "r²SCAN single point with optical matrix elements, in VASP, 6 runs (192 atoms): 1,785 to 5,718 s each on 32 vCPUs (AMD EPYC, Intel Xeon).", "PBEsol single point with optical matrix elements, in VASP, 6 runs (192 atoms): 1,512 to 3,372 s each on 32 vCPUs (AMD EPYC).", "LDA single point with optical matrix elements, in VASP, 6 runs (192 atoms): 1,938 to 3,692 s each on 32 vCPUs (AMD EPYC, Intel Xeon)."]}